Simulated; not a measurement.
{"formula": "Na2SnAs2Se6", "space_group": "P-3", "property": "spin–orbit splittings at the band edges", "method": {"name": "r²SCAN with spin–orbit coupling", "program": "dft", "known_error": "In our tests on 11 semiconductors with no atom heavier than tellurium, r²SCAN's split-off energies were typically 5% under the measured ones (in Carrier and Wei, arXiv:cond-mat/0403409), while its gaps are usually too narrow, and its spin splittings have had only one test against measurement (Sakano et al., arXiv:1205.3005)."}, "notes": ["The bands, and so the gap, were made self-consistent with spin–orbit coupling, with no atom moved.", "The crystal has an inversion, which with time reversal keeps every level twofold, so no band's spins are split.", "Coordinates of k are in the reciprocal axes of the conventional cell."], "caution": "The crystal's structure or ground state is in some doubt; see the notes after the results.", "structure": {"cell": {"a": 6.895, "c": 6.801}, "sites": [["Na", "2d", "1/3", "2/3", 0.4044], ["Sn", "1a", 0, 0, 0], ["As", "2d", "1/3", "2/3", 0.9389], ["Se", "6g", 0.0732, 0.3389, 0.7543]], "relaxed_in": "r²SCAN+rVV10", "starting_structure": "a calculated one, made by putting other elements into a structure from the Materials Project or the Crystallography Open Database and relaxing it with the learned potential PET-OMat"}, "values": {"r²SCAN_gap_without_the_coupling_eV": 0.65, "r²SCAN_gap_with_the_coupling_eV": 0.65, "valence_top_at": "near k = (0.29, −0.08, 0.42)", "conduction_bottom_at": "Γ", "valence_spin_splitting_meV": 0, "valence_spin_splitting_coefficient_α_eV_Å": 0, "conduction_spin_splitting_meV": 0, "conduction_spin_splitting_coefficient_α_eV_Å": 0}, "ground_state": {"method": "r²SCAN+rVV10", "program": "dft", "energy_above_hull_meV_per_atom": 4, "magnetic_order": "none"}, "notes_on_the_results": {"notes": ["Without the coupling, neither edge is a threefold level that lies clear of the other bands, so no split-off energy is given.", "The remaining notes are on the crystal's structure and ground state.", "At its size, the gap in r²SCAN+rVV10 is typically 20 to 40% too narrow, by our tests, and can be under half the real one."]}, "run_times": {"this_property": ["r²SCAN single point, 2 runs (11 atoms): 12 s (4×4×4 k-mesh) and 21 s (150 k-points) on 4 vCPUs (Intel Xeon).", "r²SCAN single point with band energies (11 atoms, 96 k-points, bands at 91 k-points): 19 s on 16 vCPUs (Intel Xeon).", "r²SCAN single point with band energies, 3 runs (11 atoms, 96 k-points): from 25 s (bands at 21 k-points) to 35 s (bands at 42 k-points) on 4 vCPUs (Intel Xeon), summing to 87 s.", "r²SCAN+SOC single point with band energies (11 atoms, 4×4×4 k-mesh, with a search for the band edges over many further k-points): 26 s on 16 vCPUs (Intel Xeon).", "Together these used 20 vCPU-minutes."]}}